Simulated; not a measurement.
{"formula": "K6SbO5Br", "space_group": "F-43m", "property": "electric field gradients and quadrupole couplings", "method": {"name": "r²SCAN+rVV10", "program": "dft", "known_error": "In our tests on 74 crystals, 83 quadrupole couplings of various elements lay typically 10% from the measured ones, and within 25% four times in five, though small ones can be far off."}, "notes": ["The gradients are for atoms at rest. Vzz is the tensor's principal value of largest size. A coupling is the size of eQVzz/h, for the isotope's tabulated quadrupole moment Q (Stone, IAEA, INDC(NDS)-0833, 2021). A site's number counts its element's sites in the structure's order.", "Spin–orbit coupling is left out, which can move the gradients at and beside Sb. In our tests it moved some heavy elements' by next to nothing, and Bi's in Bi₂Se₃ by over half.", "The remaining notes are on the crystal's structure and ground state.", "The gap in r²SCAN+rVV10 is typically 20 to 30% too narrow, by our tests."], "structure": {"cell": {"a": 10.864}, "sites": [["K", "24f", 0.2366, 0, 0], ["Sb", "4c", 0.25, 0.25, 0.25], ["O", "4a", 0, 0, 0], ["O", "16e", 0.3501, 0.3501, 0.3501], ["Br", "4d", 0.75, 0.75, 0.75]], "relaxed_in": "r²SCAN+rVV10", "starting_structure": "a calculated one, made by putting other elements into a structure from the Materials Project or the Crystallography Open Database and relaxing it with the learned potential PET-OMat"}, "values": {"sites": {"K": {"Vzz_1e21_V_per_m2": 4.74, "asymmetry": 0.03, "Vzz_axis": "along ⟨110⟩", "isotope": "39K", "quadrupole_coupling_size_MHz": 6.92, "highest_NQR_line_MHz": 3.46}, "Sb": {"Vzz_1e21_V_per_m2": 0.0}, "O1": {"Vzz_1e21_V_per_m2": 0.0}, "O2": {"Vzz_1e21_V_per_m2": 11.3, "asymmetry": 0.0, "isotope": "17O", "quadrupole_coupling_size_MHz": 7.02, "highest_NQR_line_MHz": 2.11}, "Br": {"Vzz_1e21_V_per_m2": 0.0}}}, "ground_state": {"method": "r²SCAN+rVV10", "program": "dft", "energy_above_hull_meV_per_atom": 79, "magnetic_order": "none"}, "notes_on_the_results": {"notes": ["Among the atoms of K, Vzz lies along 6 different directions."]}, "run_times": {"this_property": ["r²SCAN+rVV10 single point with electric field gradients (13 atoms, 5×5×5 k-mesh): 35 s on 4 vCPUs (Intel Xeon)."]}}